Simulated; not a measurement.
{"material": "AlN with Zn on 16.7% of the cation sites and Ti on 16.7% of the cation sites, as a (0001) film at +1% biaxial strain", "wanted": "its permittivity, stiffness and piezoelectric constants", "series": ["AlN with 8 X on cation sites and 8 Ti on cation sites, in a cell of 48 formula units, as a film at +1% strain: the element X changes", "AlN with n Zn on cation sites and n Ti on cation sites, in a cell of 48 formula units, as a film at +1% strain: the number n changes", "AlN with 8 Zn on cation sites and 8 Ti on cation sites, in a cell of 48 formula units, as a film: the strain changes", "AlN with 8 Zn on cation sites and 8 X on cation sites, in a cell of 48 formula units, as a film at +1% strain: the element X changes"], "method": "Plane-wave PAW DFT in our DFT code, at 0 K, in a neutral periodic cell of 48 formula units, Al32Zn8Ti8N48, with a smooth cutoff centred at 570 eV (510 in HSE06). Structures were searched with the learned potential PET-MAD, and relaxed on the forces of r²SCAN+rVV10. The cations are in one fixed quasi-random arrangement. The film is a bulk cell with no surfaces, whose plane is held at this strain from the same composition's stress-free wurtzite phase (positive is tensile). Its height is free. Values in r²SCAN, PBEsol and LDA are each relaxed again in that functional, on its own lattice. Gaps are between the last filled and the first empty level on four k-points that include Γ, after a search for lower electronic states, and HSE06's are on the r²SCAN+rVV10 structures. Optical permittivities and Born charges are by perturbation theory, on k-points that our DFT code refines. The ions' harmonic response, the stiffness and the Berry phases are by finite differences on the k-point (¼, ¼, ¼).", "definitions": "Permittivities are relative and at fixed strain, stiffnesses are at fixed field, and piezoelectric constants are the proper ones. All are those of one domain, with no part from moving walls, hopping defects or a change of phase. Axis 3 is c, from a cation to the anion that it bonds along c, and the tensors are averaged about it. d33f = e33/C33 and e31f = e31 − e33·C13/C33 are a clamped film's, kt² = e33²/(e33² + ε₀·ε33·C33), and the sound speed is the longitudinal one at open circuit. Stiffnesses are the slopes of the stress in the strained state, and C13 is that of σ3. The effective polar frequency is that at which one vibration with all the Born charges' strength would give the ions' part of the permittivity. The shifts are means along axis 3, for a field or a strain along it, and linearity is tested only there. Coordinations are Hoppe's effective ones.", "known_errors": ["Mean errors of r²SCAN+rVV10 against measurements at room temperature, with marks that were set beforehand: undoped wurtzites' stiffness, 5% on 15 values (mark 10%); undoped wurtzites' piezoelectric constants, 17% on 6 values (mark 20%); undoped wurtzites' static permittivity, 8% on 5 values (mark 15%); AlScN's stiffness, 5% on 14 values (mark 10%) and 8% on 6 changes with doping (mark 50%); AlScN's piezoelectric constants e, 10% on 11 values (mark 20%) and 22% on 2 changes with doping (mark 50%); AlScN's piezoelectric constants d, 13% on 7 values (mark 30%); d33 in wurtzite alloys other than AlScN, 57% on 4 values (mark 30%), which misses; their gain in d33, 37% on 6 changes with doping (mark 50%); AlN alloys' coupling, 36% on 7 values (mark 30%) and 65% on 2 changes with doping (mark 50%), which misses; AlN alloys' sound speed, 6% on 5 values (mark 7%) and 20% on 3 changes with doping (mark 50%); AlN alloys' static permittivity, 19% on 8 values (mark 20%); wurtzites' optical permittivity, 12% on 11 values (mark 10%) and 37% on 5 changes with doping (mark 50%), which misses.", "For AlN and its alloys alone, the sizes were off by these amounts: static permittivity −35 to +15% (9 values); constants e −13 to +24% (14 values); constants d −22 to +28% (9 values); coupling −4 to +94% (7 values); stiffness −16 to +14% (19 values); optical permittivity −6 to −3% (3 values).", "Most alloys' measured values are films' or resonators', and laboratories differ by up to about half, so that error may not all be the method's. Strained films, GaN's piezoelectric constants and hosts other than AlN, GaN and ZnO weren't checked against measurements.", "Against denser k-meshes, in three alloys, the semilocal permittivities, stiffnesses and e33 moved by 0.2% at most, and the shears' e by under 2%.", "In 8 polar cells VASP, along our DFT code's patterns of shifts, differed on average by 12.6% in the ions' part of ε33, 1.2% in e33 and 0.3% in C33.", "In 12 nitride alloys, the standard deviation between two or three quasi-random arrangements was 0 to 8% in e33, 1 to 12% in d33f and 0 to 5% in ε33."], "phases": {"wurtzite": {"static_permittivity_33": {"r²SCAN+rVV10": 12.82, "r²SCAN": 12.85, "PBEsol": 13.89, "LDA": 13.6}, "static_permittivity_11": {"r²SCAN+rVV10": 10.09, "r²SCAN": 10.15, "PBEsol": 10.77, "LDA": 10.52}, "optical_permittivity_33": {"r²SCAN+rVV10": 5.62, "r²SCAN": 5.59, "PBEsol": 6.21, "LDA": 6.15}, "optical_permittivity_11": {"r²SCAN+rVV10": 5.3, "r²SCAN": 5.28, "PBEsol": 5.81, "LDA": 5.75}, "e33_C_per_m2": {"r²SCAN+rVV10": 1.91, "r²SCAN": 1.82, "PBEsol": 2.02, "LDA": 2.15}, "e31_C_per_m2": {"r²SCAN+rVV10": -0.48, "r²SCAN": -0.44, "PBEsol": -0.52, "LDA": -0.56}, "e15_C_per_m2": {"r²SCAN+rVV10": -0.18, "r²SCAN": -0.16, "PBEsol": -0.2, "LDA": -0.22}, "d33f_pm_per_V": {"r²SCAN+rVV10": 7.09, "r²SCAN": 6.72, "PBEsol": 8.24, "LDA": 8.47}, "e31f_C_per_m2": {"r²SCAN+rVV10": -1.33, "r²SCAN": -1.23, "PBEsol": -1.5, "LDA": -1.64}, "thickness_coupling_kt2_percent": {"r²SCAN+rVV10": 10.6, "r²SCAN": 9.7, "PBEsol": 11.9, "LDA": 13.1}, "C33_GPa": {"r²SCAN+rVV10": 269, "r²SCAN": 270, "PBEsol": 245, "LDA": 254}, "C11_GPa": {"r²SCAN+rVV10": 328, "r²SCAN": 326, "PBEsol": 308, "LDA": 325}, "C12_GPa": {"r²SCAN+rVV10": 133, "r²SCAN": 130, "PBEsol": 130, "LDA": 140}, "C13_GPa": {"r²SCAN+rVV10": 120, "r²SCAN": 117, "PBEsol": 119, "LDA": 127}, "C44_GPa": {"r²SCAN+rVV10": 101, "r²SCAN": 101, "PBEsol": 92, "LDA": 96}, "sound_speed_along_c_km_per_s": {"r²SCAN+rVV10": 8.86, "r²SCAN": 8.86, "PBEsol": 8.54, "LDA": 8.64}, "gap_eV": {"r²SCAN+rVV10": 1.62, "r²SCAN": 1.63, "PBEsol": 1.4, "LDA": 1.36, "HSE06": 2.55}, "lattice_constants_A": {"r²SCAN+rVV10": [3.195, 4.986], "r²SCAN": [3.2, 4.997], "PBEsol": [3.2, 4.984], "LDA": [3.174, 4.938]}, "what_explains_them_in_r²SCAN+rVV10": {"c_over_a": 1.56, "mean_u": 0.3871, "least_and_most_buckling_of_a_column_A": [0.43, 0.64], "volume_per_cation_site_A3": 22.04, "density_g_per_cm3": 3.832, "by_element": {"Al": {"coordination": 3.9, "bond_A": 1.898, "bader_charge_e": 2.5, "born_charge_11_33_e": [2.67, 2.82], "shift_against_N_pm_per_MV_per_cm": 0.27, "shift_against_N_pm_per_percent_of_strain": 1.05}, "Zn": {"coordination": 3.9, "bond_A": 2.033, "bader_charge_e": 1.11, "born_charge_11_33_e": [1.86, 2.02], "shift_against_N_pm_per_MV_per_cm": 0.34, "shift_against_N_pm_per_percent_of_strain": 1.15}, "Ti": {"coordination": 3.9, "bond_A": 1.927, "bader_charge_e": 2.04, "born_charge_11_33_e": [3.5, 3.89], "shift_against_N_pm_per_MV_per_cm": 0.36, "shift_against_N_pm_per_percent_of_strain": 1.86}, "N": {"coordination": 3.9, "bond_A": 1.919, "bader_charge_e": -2.19, "born_charge_11_33_e": [-2.68, -2.87]}}, "mean_stress_in_the_plane_GPa": 3.7, "effective_polar_frequency_11_33_per_cm": [598, 520], "ions'_part_of_the_permittivity_33": {"linear": 7.2, "between fields of ±1 MV/cm": 7.19}, "with_the_ions_clamped": {"e33_C_per_m2": -0.65, "C33_GPa": 405}, "ions'_part_of_e33_C_per_m2": {"linear": 2.55, "between strains of ±0.5%": 2.56}}}}, "changes": {"from": "AlN with Zn on 16.7% of the cation sites and Ti on 16.7% of the cation sites, as a (0001) film at 0% biaxial strain", "the wurtzite phase's static permittivity along c": {"r²SCAN+rVV10": 0.52, "r²SCAN": 0.5, "PBEsol": 0.61, "LDA": 0.62, "methods_agree_on_the_sign": "yes"}, "the wurtzite phase's e33, in C/m²": {"r²SCAN+rVV10": 0.3, "r²SCAN": 0.29, "PBEsol": 0.32, "LDA": 0.33, "methods_agree_on_the_sign": "yes"}, "the wurtzite phase's d33 with its plane clamped, in pm/V": {"r²SCAN+rVV10": 1.67, "r²SCAN": 1.58, "PBEsol": 2.03, "LDA": 2.11, "methods_agree_on_the_sign": "yes"}, "the wurtzite phase's thickness coupling kt², in %": {"r²SCAN+rVV10": 3.2, "r²SCAN": 3.0, "PBEsol": 3.6, "LDA": 4.0, "methods_agree_on_the_sign": "yes"}, "the wurtzite phase's C33, in GPa": {"r²SCAN+rVV10": -28, "r²SCAN": -28, "PBEsol": -29, "LDA": -32, "methods_agree_on_the_sign": "yes"}}, "r²SCAN+rVV10_structure_of_the_wurtzite_phase": {"cell_A": [[9.586, 0.0, 0.0], [0.0, 11.069, 0.0], [0.0, 0.0, 9.972]], "fractional_positions": {"Al": "0.9958 0.0026 0.0001; 0.1654 0.2457 0.0022; 0.0031 0.1635 0.2518; 0.9956 0.0029 0.5037; 0.1663 0.2468 0.5050; 0.9997 0.1675 0.7504; 0.1645 0.4124 0.7465; 0.9963 0.6702 0.2550; 0.1649 0.9246 0.2512; 0.9985 0.4986 0.5081; 0.9927 0.6677 0.7452; 0.1649 0.9234 0.7491; 0.3306 0.1646 0.2518; 0.5011 0.4097 0.2507; 0.5010 0.2458 0.5044; 0.3339 0.4981 0.0014; 0.5040 0.7515 0.9930; 0.5016 0.9251 0.2551; 0.5068 0.7559 0.5032; 0.5009 0.9162 0.7507; 0.8340 0.2447 0.9967; 0.6655 0.1624 0.2529; 0.6673 0.9999 0.5009; 0.8333 0.2450 0.5030; 0.6670 0.1641 0.7473; 0.8307 0.4140 0.7476; 0.6633 0.4991 0.9949; 0.8324 0.9233 0.2546; 0.6681 0.4990 0.5045; 0.8317 0.7548 0.5023; 0.6683 0.6671 0.7514; 0.8330 0.9198 0.7514", "Zn": "0.1675 0.4089 0.2538; 0.3406 0.9975 0.0010; 0.3399 0.0049 0.5040; 0.3342 0.1619 0.7475; 0.5041 0.4128 0.7474; 0.3374 0.6713 0.7484; 0.6671 0.9964 0.0002; 0.8251 0.7582 0.9979", "Ti": "0.0002 0.4989 0.9927; 0.1634 0.7547 0.9946; 0.1649 0.7547 0.5012; 0.4990 0.2483 0.9937; 0.3353 0.6680 0.2373; 0.3329 0.4965 0.5005; 0.8358 0.4127 0.2476; 0.6705 0.6685 0.2459", "N": "0.9983 0.0008 0.1927; 0.1638 0.2403 0.1901; 0.9987 0.1667 0.4418; 0.1612 0.4178 0.4548; 0.9990 0.0039 0.6917; 0.1546 0.2535 0.6916; 0.9998 0.1685 0.9427; 0.1695 0.4152 0.9428; 0.9925 0.5089 0.1879; 0.1591 0.7531 0.1953; 0.9960 0.6631 0.4456; 0.1499 0.9123 0.4398; 0.9971 0.5001 0.6988; 0.1523 0.7559 0.6905; 0.0041 0.6612 0.9365; 0.1553 0.9150 0.9410; 0.3326 0.9983 0.2078; 0.5020 0.2475 0.1945; 0.3325 0.1809 0.4392; 0.5072 0.4153 0.4410; 0.3325 0.9861 0.7000; 0.5107 0.2441 0.6882; 0.3314 0.1746 0.9535; 0.4976 0.4202 0.9558; 0.3440 0.5017 0.1954; 0.5038 0.7548 0.1915; 0.3394 0.6705 0.4356; 0.5130 0.9114 0.4402; 0.3227 0.4975 0.6853; 0.5122 0.7511 0.6882; 0.3326 0.6659 0.9644; 0.5024 0.9056 0.9364; 0.6681 0.0013 0.2049; 0.8342 0.2469 0.1914; 0.6691 0.1673 0.4421; 0.8354 0.4152 0.4413; 0.6688 0.0001 0.6906; 0.8341 0.2504 0.6925; 0.6704 0.1750 0.9376; 0.8302 0.4140 0.9443; 0.6672 0.4954 0.1922; 0.8347 0.7542 0.2076; 0.6692 0.6642 0.4389; 0.8348 0.9179 0.4455; 0.6797 0.5060 0.6897; 0.8321 0.7518 0.6917; 0.6589 0.6588 0.9433; 0.8439 0.9226 0.9360"}}, "run_times": ["one phase's search with PET-MAD, and its r²SCAN+rVV10 relaxations in our DFT code, 2 runs (96 atoms): 131 to 194 s each on 8 vCPUs (AMD EPYC).", "one phase's r²SCAN+rVV10 relaxations in our DFT code as a clamped film, with starts and steps from PET-MAD (96 atoms): 103 s on 8 vCPUs (AMD EPYC).", "r²SCAN+rVV10 relaxations and responses to fields and strains, for 1 phase, in our DFT code (96 atoms): 648 s on 16 vCPUs (AMD EPYC).", "the phases relaxed again in r²SCAN, in our DFT code, with steps from PET-MAD (96 atoms): 108 s on 8 vCPUs (Intel Xeon).", "r²SCAN relaxations and responses to fields and strains, for 1 phase, in our DFT code (96 atoms): 601 s on 16 vCPUs (Intel Xeon).", "the phases relaxed again in PBEsol, in our DFT code, with steps from PET-MAD (96 atoms): 113 s on 8 vCPUs (Intel Xeon).", "PBEsol relaxations and responses to fields and strains, for 1 phase, in our DFT code (96 atoms): 539 s on 16 vCPUs (Intel Xeon).", "the phases relaxed again in LDA, in our DFT code, with steps from PET-MAD (96 atoms): 90 s on 8 vCPUs (Intel Xeon).", "LDA relaxations and responses to fields and strains, for 1 phase, in our DFT code (96 atoms): 323 s on 16 vCPUs (AMD EPYC).", "HSE06 single points in our DFT code, with a search for lower electronic states (96 atoms): 240 s on 16 vCPUs (Intel Xeon)."]}